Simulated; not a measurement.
{"formula": "KNa2TlCl4", "space_group": "P2/m", "property": "spin–orbit splittings at the band edges", "method": {"name": "r²SCAN with spin–orbit coupling", "program": "dft", "known_error": "In our tests on 11 semiconductors with no atom heavier than tellurium, r²SCAN's split-off energies were typically 5% under the measured ones (in Carrier and Wei, arXiv:cond-mat/0403409), while its gaps are usually too narrow, and its spin splittings have had only one test against measurement (Sakano et al., arXiv:1205.3005)."}, "notes": ["The bands, and so the gap, were made self-consistent with spin–orbit coupling, with no atom moved.", "The crystal has an inversion, which with time reversal keeps every level twofold, so no band's spins are split.", "Coordinates of k are in the reciprocal axes of the conventional cell.", "The remaining notes are on the crystal's structure and ground state.", "Without spin–orbit coupling, the gap in r²SCAN+rVV10 of a halide of Tl or Pb is typically about 10% too narrow.", "With spin–orbit coupling a gap in r²SCAN+rVV10 is usually too narrow, so it needn't be nearer the real one than the gap without."], "values": {"r²SCAN_gap_without_the_coupling_eV": 3.96, "r²SCAN_gap_with_the_coupling_eV": 3.7, "valence_top_at": "near k = (0.03, 0.01, −0.5)", "conduction_bottom_at": "zone-boundary point k = (0.5, 0.5, −0.5)", "valence_spin_splitting_meV": 0, "valence_spin_splitting_coefficient_α_eV_Å": 0, "conduction_spin_splitting_meV": 0, "conduction_spin_splitting_coefficient_α_eV_Å": 0}, "structure": {"cell": {"a": 7.165, "b": 4.131, "c": 7.454, "beta": 108.63}, "sites": [["K", "1a", 0, 0, 0], ["Na", "1f", 0, 0.5, 0.5], ["Na", "1g", 0.5, 0, 0.5], ["Tl", "1e", 0.5, 0.5, 0], ["Cl", "2m", 0.2335, 0, 0.7133], ["Cl", "2n", 0.2566, 0.5, 0.2819]], "relaxed_in": "r²SCAN+rVV10", "starting_structure": "a calculated one from the Alexandria database"}, "ground_state": {"method": "r²SCAN+rVV10", "program": "dft", "energy_above_hull_meV_per_atom": 28, "magnetic_order": "none"}, "notes_on_the_results": {"notes": ["Without the coupling, neither edge is a threefold level that lies clear of the other bands, so no split-off energy is given."]}, "run_times": {"this_property": ["r²SCAN single point, 2 runs (8 atoms): 7 s (50 k-points) and 17 s (200 k-points) on 4 vCPUs (Intel Xeon).", "r²SCAN single point with band energies, 3 runs (8 atoms, 50 k-points): from 9 s (bands at 11 k-points) to 23 s (bands at 115 k-points) on 4 vCPUs (Intel Xeon), summing to 44 s.", "r²SCAN+SOC single point with band energies (8 atoms, 50 k-points, with a search for the band edges over many further k-points): 8 s on 16 vCPUs (Intel Xeon).", "Together these used 6.7 vCPU-minutes."]}}